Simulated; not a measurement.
{"formula": "CdF2", "space_group": "Fm-3m", "property": "the electronic and static permittivities, Born charges and optical vibrations at Γ", "method": {"name": "the dielectric response, starting from the crystal as relaxed in r²SCAN+rVV10", "program": "our DFT code", "run_in": "r²SCAN+rVV10", "as_run": ["Our DFT code calculated the response to a field by perturbation theory in r²SCAN, and the vibrations at Γ from displacements in r²SCAN+rVV10, for the relaxed crystal."], "by_quantity": ["birefringence: r²SCAN, of the electrons alone, at long wavelengths; in size", "electronic permittivity: r²SCAN", "refractive index: r²SCAN, of the electrons alone, at long wavelengths"], "in_general": "Perturbation theory gives the electronic permittivity and, except in most magnets, the Born charges. Where it can't take the ground state's functional, another stands in. Harmonic vibrations give the ions' part. Against measurements, r²SCAN's electronic permittivity was typically 5% off (HSE06's 2%), at worst 31% high or 66% low, and the top frequency 3%. Across 120 crystals, r²SCAN's static permittivity was typically 4% off below 20, and 21% above. Our DFT code gives the electrons' response and force constants. A repeat uses VASP. Our own scripts take slopes where runs give only forces or Berry phases, impose symmetry and sum rules, find the modes, and apply Gonze and Lee's formulas."}, "notes": ["Our DFT code calculated the response to a field by perturbation theory in r²SCAN, and the vibrations at Γ from displacements in r²SCAN+rVV10, for the relaxed crystal."], "values": {"electronic_permittivity": "2.65 (in r²SCAN)", "static_permittivity": 7.5, "refractive_index": "1.627 (in r²SCAN)", "birefringence": "0 (in r²SCAN)", "lowest_optical_vibration_at_Γ_in_cm⁻¹": 234, "highest_vibration_at_Γ_without_the_longitudinal_shift_in_cm⁻¹": 320, "highest_vibration_at_Γ_with_the_longitudinal_shift_in_cm⁻¹": 394}, "structure": {"cell": {"a": 5.365}, "sites": [["Cd", "4a", 0, 0, 0], ["F", "8c", 0.25, 0.25, 0.25]], "relaxed_in": "r²SCAN+rVV10", "starting_structure": "a measured one from the Crystallography Open Database"}, "notes_on_the_results": {"notes": ["Electronic permittivity ε∞, with the ions held: 2.65. Well below the gap and above the vibrations, the mean gives a refractive index of 1.627.", "Born charges in e, as means over directions: Cd +2.44, F −1.22.", "Static permittivity, with the ions free and the cell held: 7.54. The ions' part comes from the vibration at 234 cm⁻¹, whose kinetic energy is 75% F and 25% Cd.", "Optical vibrations at Γ, without the longitudinal shift, in cm⁻¹: 234* (×3), 320 (×3). Those marked * are infrared-active. The lowest one's kinetic energy is 75% F and 25% Cd, and the highest one's 100% F. With the field that a long polar wave brings, the highest frequency in any direction is 394 cm⁻¹, and that vibration's kinetic energy is 75% F and 25% Cd."]}, "run_times": {"this_calculation": ["Our DFT code, r²SCAN+rVV10 finite-difference Γ-point phonons with their ground state (3 atoms, 6×6×6 k-mesh): 13 s on 4 vCPUs (Intel Xeon).", "Our DFT code, r²SCAN DFPT permittivity and Born charges with their ground state (3 atoms, 6×6×6 k-mesh, 6×6×6 k-mesh for the field's response in a reduced basis): 12 s on 4 vCPUs (Intel Xeon).", "Together these used 1.7 vCPU-minutes."]}}